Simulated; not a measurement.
{"formula": "Hf5ZrFe6", "space_group": "Cmmm", "property": "Bader charges", "method": {"name": "r²SCAN, with Bader's analysis of the density", "program": "our DFT code", "known_error": "In our tests on over 100 crystals, our DFT code's and VASP's mean charges of an element differed by 0.01 e in the median, and by about 0.3 e at most, in perchlorates, where our DFT code's match a calculation with all the electrons."}, "notes": ["A Bader charge is not an oxidation state: in a salt it's usually smaller, and in an alloy it also counts how the atoms share the space.", "Our own script averages the atoms' charges, and gives any maximum of the density on a bond between two like atoms of a non-metal or metalloid to those atoms.", "Electrons between the atoms, as in an electride, count as an atom's unless the density has a maximum there.", "The values leave out spin–orbit coupling.", "The remaining notes are on the crystal's structure and ground state.", "r²SCAN puts the magnetic metals Cr, Fe and Co too low in energy beside many of their compounds, so one that has been made can seem unstable, most of all where that element is among its competing phases.", "r²SCAN can give a metal moments that are too large, or that the real one lacks, and can choose the wrong order."], "values": {"mean_charges_e": {"Hf": 1.27, "Zr": 1.3, "Fe": -1.27}, "mean_basin_volumes_Å3": {"Hf": 14.0, "Zr": 13.7, "Fe": 17.1}}, "structure": {"cell": {"a": 4.459, "b": 13.38, "c": 6.236}, "sites": [["Hf", "2a", 0, 0, 0], ["Hf", "4i", 0, 0.3333, 0], ["Hf", "4j", 0, 0.3325, 0.5], ["Zr", "2d", 0, 0, 0.5], ["Fe", "4l", 0, 0.5, 0.2489], ["Fe", "8n", 0, 0.1672, 0.2494]], "relaxed_in": "r²SCAN", "starting_structure": "a calculated one from the Alexandria database"}, "ground_state": {"method": "r²SCAN", "program": "our DFT code", "energy_above_hull_meV_per_atom": 85, "magnetic_order": "antiferromagnetic"}, "run_times": {"this_property": ["Our DFT code, r²SCAN single point with Bader charges (12 atoms, 480 k-points, spin-polarised): 81 s on 16 vCPUs (AMD EPYC)."]}}